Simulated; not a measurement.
{"formula": "Sr2Au4Sn3Bi", "space_group": "P-4m2", "property": "electric field gradients and quadrupole couplings", "method": {"name": "r²SCAN", "program": "dft", "known_error": "These runs use's own PAW data, which differ from the ground state's."}, "notes": ["Spin–orbit coupling is left out, which can move the gradients at and beside Au, Sn and Bi. In our tests it moved some heavy elements' by next to nothing, and Bi's in Bi₂Se₃ by over half."], "caution": "Some of these results are doubtful; see the notes after them.", "values": {"sites": {"Sr": {"Vzz_1e21_V_per_m2": 1.43, "asymmetry": 0.43, "isotope": "87Sr", "quadrupole_coupling_size_MHz": 10.6, "highest_NQR_line_MHz": 1.73}, "Au1": {"Vzz_1e21_V_per_m2": -6.93, "asymmetry": 0.0, "isotope": "197Au", "quadrupole_coupling_size_MHz": 91.6, "highest_NQR_line_MHz": 45.8}, "Au2": {"Vzz_1e21_V_per_m2": -7.18, "asymmetry": 0.0, "isotope": "197Au", "quadrupole_coupling_size_MHz": 94.9, "highest_NQR_line_MHz": 47.5}, "Au3": {"Vzz_1e21_V_per_m2": -7.87, "asymmetry": 0.24, "isotope": "197Au", "quadrupole_coupling_size_MHz": 104, "highest_NQR_line_MHz": 52.5}, "Sn1": {"Vzz_1e21_V_per_m2": -11.0, "asymmetry": 0.0}, "Sn2": {"Vzz_1e21_V_per_m2": -0.52, "asymmetry": 0.99}, "Bi": {"Vzz_1e21_V_per_m2": -29.8, "asymmetry": 0.0, "Vzz_axis": "along c", "isotope": "209Bi", "quadrupole_coupling_size_MHz": 304, "highest_NQR_line_MHz": 50.7}}}, "structure": {"cell": {"a": 4.764, "c": 11.439}, "sites": [["Sr", "2g", 0, 0.5, 0.2344], ["Au", "1a", 0, 0, 0], ["Au", "1b", 0.5, 0.5, 0], ["Au", "2g", 0, 0.5, 0.6451], ["Sn", "1c", 0.5, 0.5, 0.5], ["Sn", "2g", 0, 0.5, 0.8768], ["Bi", "1d", 0, 0, 0.5]], "relaxed_in": "r²SCAN", "starting_structure": "a calculated one from the Alexandria database"}, "ground_state": {"method": "r²SCAN", "program": "dft", "energy_above_hull_meV_per_atom": 14, "magnetic_order": "none"}, "notes_on_the_results": {"notes": ["The gradients are for atoms at rest. Vzz is the tensor's principal value of largest size. A coupling is the size of eQVzz/h, for the isotope's tabulated quadrupole moment Q (Stone, IAEA, INDC(NDS)-0833, 2021, and for Bi arXiv:2503.19488). A site's number counts its element's sites in the structure's order.", "By Löwdin's projections in the DFT code, Bi's p orbital along the axis of Vzz holds 1.26 electrons, and the two across it 1.04 each on average. These counts move charge from anions to cations, so they compare only between sites with like neighbours, and to about 0.03 electron. In our tests such counts followed large changes of a gradient, but not always those of about 10%.", "The gradient at Au1, Au2 and Au3 is less sure than the known error says. Those of linear gold(I) were 11 to 38% too small, and those of square-planar gold(III) up to 1.9 mm/s off, most of all where the measured one is near zero.", "At Sr, Au1, Au2, Au3, Sn1 and Sn2, a coarser mesh of k-points may change the gradient by up to a quarter, or by 0.04 × 10²¹ V/m² where it is small.", "Where the asymmetry is near 1, Vzz's sign and axis say little."]}, "run_times": {"this_property": ["r²SCAN single point with electric field gradients (10 atoms, 1,440 k-points): 4.2 min on 4 vCPUs (Intel Xeon).", "r²SCAN single point with electric field gradients on a coarser k-mesh as a check (10 atoms, 726 k-points): 2.3 min on 4 vCPUs (Intel Xeon).", "r²SCAN single point (10 atoms, 384 k-points): 59 s on 4 vCPUs (AMD EPYC).", "Together these used 30 vCPU-minutes."]}}